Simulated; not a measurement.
{"property": "binding energies and charge levels of a defect pair", "host": "silicon", "formula": "Si", "space_group": "Fd-3m", "defect": "Ga on a site of Si next to S on a site of Si", "symbol": "Ga_Si–S_Si", "method": "The defects' values and the gaps are calculated by DFT, and not measured. The main ones are the hybrid HSE06's, with r²SCAN's beside them where those were obtained. The program is the DFT code, a plane-wave PAW code, at 420 eV, with one mean-value k-point in each supercell. In every functional the cell is held at r²SCAN's lattice, and the host's sites and the distances between them are r²SCAN's. At each charge r²SCAN relaxed many starts in the small cell (sites, bonds made or broken, spins and random moves), and the best of those in the main cell. HSE06 then relaxed the best few at the charges that might be stable, with further starts where a carrier might settle on one atom. In the main cell the lowest states' energies add r²SCAN's change from that k-point to a 2×2×2 mesh. Charged cells have Kumagai and Oba's correction (Phys. Rev. B 89, 195205), by our own code, with the static permittivity. Band edges are the perfect crystal's in the same functional, a hybrid's from a coarse mesh plus r²SCAN's change to a fine one, and they aren't shifted to the measured gap. As a check of the size, r²SCAN's lowest structures were relaxed again in the large cell. There is no spin–orbit coupling, dispersion term or vibrational energy. Each run's spin is collinear and fixed. Open shells with no net spin were tried only on dangling bonds in a covalent crystal, or where some moments had turned over by themselves. Holes on separate anions were mostly tried only with parallel spins, so their net spin is undecided.", "known_error": "Against 60 measured levels of pairs, most of them in Si and none a deep one in an oxide, this method's HSE06 missed by 0.09 eV on average and by at most 0.42, so close levels or spins may be in the wrong order, and 14 of the 60 came out metastable or at or beyond a band's edge. Against 18 measured binding energies HSE06 missed by 0.21 eV on average and by at most 0.74, nearly always binding too strongly. Other functionals' values weren't checked against measurements. Levels in wide-gap oxides and nitrides are probably less sure, since they move with the share of exact exchange. The large cell moved about 95% of r²SCAN's levels and bindings by 0.09 eV or less, though it tends to move a layered host's further. Searching 61 defects again, with three times the random moves, found a lower state in HSE06 for 5 of them, by 0.2 to 0.5 eV, and at 7 of 183 stable charges.", "definitions": "The two parts are nearest neighbours of their kinds of site, and an interstitial lies beside its partner or on an atom beside it. A binding energy is the separate parts' energy less the pair's, so it's positive where they attract. At a fixed charge the parts share it in the cheapest way that their counted states allow, which may leave a hole (h⁺) or an electron (e⁻) to the crystal. At a given Fermi level each has its own stable charge, and electrons come and go at that level. A neutral defect is the lowest of its neutral state and its charged ones with their carriers given to the crystal, at the band's edge or self-trapped. Each charge has the lowest sites, shape and spin that were found for it, so a level may join states on unlike sites. Levels are thermodynamic. Stable charges, structures and unlabelled values are HSE06's. A level at or just beyond an edge is of a localised state, and may lie inside the real gap, above all where HSE06's is too narrow. Another functional's values are for the same charges, from its own valence band, and may lie outside its own gap. They're left out where no such state was obtained in it, or its lowest isn't counted. A state isn't counted if a carrier has over 30% of its weight spread on the far half of the atoms, so shallow, hydrogen-like levels are missing, and such a donor or acceptor shows as charged across the gap. Nor is one in which the host breaks down at an extreme charge, by joining its anions with more holes than the parts bring or by further atoms leaving their sites, though most that have a milder charge's shape do count, as do most pairs with v_O at +2. Such states weren't searched in full. A state's energy is its cell's less the perfect cell's, with its electrons exchanged at the valence band's top and no reservoir for its atoms. Its nearest atoms are in Å from its middle. An atom's moment is the spin in its share of the cell, which can be a neighbour's dangling bond's. A small v is a vacancy.", "notes_with_values_in_HSE06_unless_they_name_another_method": [], "band_gap_eV": {"HSE06": 1.14, "r2SCAN": 0.77}, "binding_energies": {"at_fixed_charge": [{"reaction": "Ga_Si(-1) + S_Si(+2) → Ga_Si–S_Si(+1)", "binding_eV": {"HSE06": 1.52, "r2SCAN": 1.46, "r2SCAN_in_the_large_cell": 1.45}}, {"reaction": "Ga_Si(-1) + S_Si(+1) → Ga_Si–S_Si(0)", "binding_eV": {"HSE06": 1.1, "r2SCAN": 1.05, "r2SCAN_in_the_large_cell": 1.06}}], "by_fermi_level_in_HSE06": [{"fermi_level": "the valence band's top", "reaction": "Ga_Si(-1) + S_Si(+2) → Ga_Si–S_Si(+1)", "binding_eV": {"HSE06": 1.52}}, {"fermi_level": "mid-gap", "reaction": "Ga_Si(-1) + S_Si(+1) → Ga_Si–S_Si(+1) + e⁻", "binding_eV": {"HSE06": 1.49}}, {"fermi_level": "the conduction band's bottom", "reaction": "Ga_Si(-1) + S_Si(0) → Ga_Si–S_Si(0) + e⁻", "binding_eV": {"HSE06": 0.86}}], "between_neutral_defects_in_HSE06": {"binding_eV": {"HSE06": 2.0}, "with_their_carriers_in_the_crystal": ["Ga_Si(-1)"]}, "further_apart_in_r2SCAN": {"charge": 1, "about": "Some pairings beyond nearest neighbours, on the nearest pair's kinds of site, each relaxed once at its spin, with no search. A negative energy means that it's bound more strongly.", "pairings": [{"sites_apart_Å": 3.85, "energy_above_the_nearest_pair_eV": {"r2SCAN": 0.81}}, {"sites_apart_Å": 4.52, "energy_above_the_nearest_pair_eV": {"r2SCAN": 0.94}}, {"sites_apart_Å": 5.45, "energy_above_the_nearest_pair_eV": {"r2SCAN": 1.0}}]}}, "stable_charges_in_HSE06": [1, 0], "charge_transition_levels": [{"transition": "(+1/0)", "above_valence_band_eV": {"HSE06": 0.96, "r2SCAN": 0.63, "r2SCAN_in_the_large_cell": 0.61}, "below_conduction_band_in_HSE06_eV": 0.18}], "parts_alone": {"Ga_Si": {"stable_charges_in_HSE06": [-1], "charge_transition_levels": []}, "S_Si": {"stable_charges_in_HSE06": [2, 1, 0], "charge_transition_levels": [{"transition": "(+2/+1)", "above_valence_band_eV": {"HSE06": 0.54, "r2SCAN": 0.22, "r2SCAN_in_the_large_cell": 0.22}, "below_conduction_band_in_HSE06_eV": 0.61}, {"transition": "(+1/0)", "above_valence_band_eV": {"HSE06": 0.91, "r2SCAN": 0.58, "r2SCAN_in_the_large_cell": 0.57}, "below_conduction_band_in_HSE06_eV": 0.24}]}}, "states": [{"method": "HSE06, with r²SCAN's change to the finer mesh in its energy", "charge": 1, "stable_for_fermi_levels_eV": [0.0, 0.96], "net_spin_μB": 0, "structure": "One Ga lies on a 4-fold site of Si, with 3 Si at 2.38 Å and 1 S at 2.65 Å. One S lies on a 4-fold site of Si, with 3 Si at 2.36 Å and 1 Ga at 2.65 Å. Those two atoms are 2.65 Å apart.", "energy_eV": {"HSE06": -3413.493}, "of_which_Kumagai_Oba_correction_eV": 0.115, "nearest_atoms": ["Ga -0.77 0.76 0.77", "S 0.77 -0.76 -0.77", "Si 2.09 -2.09 0.66", "Si 2.09 0.66 -2.09", "Si -0.66 -2.09 -2.09", "Si -2.06 2.05 -0.76", "Si 0.76 2.05 2.06", "Si -2.06 -0.76 2.06"]}, {"method": "HSE06, with r²SCAN's change to the finer mesh in its energy", "charge": 0, "stable_for_fermi_levels_eV": [0.96, 1.14], "net_spin_μB": 1, "structure": "One S lies on a 4-fold site of Si, with 3 Si at 2.38 to 2.40 Å and 1 Ga at 2.58 Å. One Ga lies on a 4-fold site of Si, with 3 Si at 2.38 Å and 1 S at 2.58 Å. Those two atoms are 2.58 Å apart. Its largest moments, in μB, are 0.13 on Si, 0.12 on Si and 0.12 on Si.", "energy_eV": {"HSE06": -3412.531}, "of_which_Kumagai_Oba_correction_eV": 0, "nearest_atoms": ["S -0.75 -0.74 0.74", "Ga 0.75 0.74 -0.74", "Si -0.73 2.07 -2.07", "Si 2.07 -0.73 -2.07", "Si 2.07 2.07 0.73", "Si -2.07 -2.07 -0.73", "Si -2.07 0.73 2.07", "Si 0.74 -2.08 2.08"]}, {"method": "HSE06, with r²SCAN's change to the finer mesh in its energy", "charge": -1, "stable_for_fermi_levels_eV": null, "net_spin_μB": 0, "structure": "One S lies on a 4-fold site of Si, with 3 Si at 2.40 to 2.42 Å and 1 Ga at 2.56 Å. One Ga lies on a 4-fold site of Si, with 3 Si at 2.38 Å and 1 S at 2.56 Å. Those two atoms are 2.56 Å apart.", "energy_eV": {"HSE06": -3411.276}, "of_which_Kumagai_Oba_correction_eV": 0.067}], "search": {"charges_tried": [-3, -2, -1, 0, 1, 2, 3], "r2SCAN_relaxations_in_the_small_cell": 409, "r2SCAN_relaxations_in_the_main_cell": 10, "HSE06_relaxations": 3}, "host_crystal": {"lattice": "relaxed in r²SCAN", "primitive_cell_Å": ["0.0000 2.7221 -2.7221", "-2.7221 -2.7221 0.0000", "0.0000 2.7221 2.7221"], "atoms_Å": ["Si -2.0415 0.6805 -2.0416", "Si -0.6805 2.0416 2.0416"], "static_permittivity_in_r2SCAN_xx_yy_zz": [11.7, 11.7, 11.7], "supercells": {"small": {"atoms": 64, "nearest_image_Å": 10.9}, "main": {"atoms": 216, "nearest_image_Å": 16.3, "matrix": [[-3, -6, -3], [-3, 0, 3], [-3, 0, -3]], "k_point": [0.23, -0.23, -0.25]}, "large": {"atoms": 512, "nearest_image_Å": 21.8}}}, "run_times": ["search of many r²SCAN relaxations, four at a time, in the small cell, 11 runs (64 atoms): 311 to 1,169 s each on 16 vCPUs (AMD EPYC).", "r²SCAN relaxation, in the main cell, 14 runs: 70 to 380 s each on 8 vCPUs (AMD EPYC, Intel Xeon).", "HSE06 band edges, in the primitive cell (2 atoms): 7 s on 32 vCPUs (AMD EPYC).", "r²SCAN band edges, in the primitive cell, 2 runs (2 atoms): 6 to 14 s each on 32 vCPUs (AMD EPYC).", "HSE06 relaxation, in the main cell, 4 runs: 7 to 16 s each on one H100.", "r²SCAN single point, in the main cell on 2×2×2 k-points, 10 runs: 87 to 267 s each on 16 vCPUs (AMD EPYC, Intel Xeon).", "r²SCAN single point, in the main cell, 3 runs: 62 to 140 s each on 8 vCPUs (AMD EPYC).", "r²SCAN relaxation, in the large cell: 113 s on 32 vCPUs (AMD EPYC).", "r²SCAN relaxation, in the large cell, 3 runs: 9 to 16 s each on one H100."]}